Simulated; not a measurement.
{"material": "Ni(001) on PtCoO₂(11−20) (delafossite structure)", "family": "metal films on metallic oxides", "design": {"metal": "Ni(001)", "substrate": "PtCoO2(11-20)"}, "interface": "Ni(001) on PtCoO₂(11−20) (delafossite structure)", "metal_structure": "fcc", "model": "A clean film on a clean face, at 0 K. It is strained to a common cell with at least six of its atoms to a layer, and never to a smaller one or a multiple of that, even where the two lattices match, so it usually meets the face at many different sites. The work of adhesion is the work to part them, or twice the metal's surface energy if that is less. The contact angle follows from it by the Young–Dupré equation.", "method": "r²SCAN+rVV10 with PAW at 450 eV, in the DFT code. The learned potential PET-MAD searched for the face's reconstruction and the film's placing, and DFT relaxed the lowest that it found, with the ceramic's lower half held and the film's outer layers rigid. There is no dipole correction. Each material's crystal and surface energy, and an insulator's band edges, were calculated once beforehand, and aren't among this design's timed runs.", "check_against_measurements": {"summary": "No measurement of wetting was found for these crystals, so the values are unchecked. On insulating oxides and halides, the same method's changes were 0.73 J/m² off, against 0.84 for predicting none.", "properties": {}}, "warnings": ["The pair was screened for reactions by a potential with no spin, which can miss this metal's."], "caution": "Some of these results are doubtful; see the notes after them.", "work_of_adhesion_J_per_m2": 2.84, "work_to_part_J_per_m2": 2.84, "work_to_part_before_sides_relax_J_per_m2": 3.0, "work_to_part_by_PET_MAD_J_per_m2": 2.46, "given_back_as_sides_relax_J_per_m2": {"film": 0.07, "ceramic": 0.09}, "contact_angle_degrees": 92, "metal_surface_energy_J_per_m2": 2.91, "ceramic_surface_energy_mean_of_both_faces_J_per_m2": 2.42, "first_layer_above_highest_ceramic_atom_angstrom": 1.81, "first_layer_to_nearest_ceramic_atom": {"Ni–Co": {"least_angstrom": 2.26, "mean_angstrom": 2.78, "film_atoms": 10, "film_atoms_near_the_least": 6, "near_means_within_angstrom": 0.35}, "Ni–Pt": {"least_angstrom": 2.44, "mean_angstrom": 2.88, "film_atoms": 10, "film_atoms_near_the_least": 6, "near_means_within_angstrom": 0.35}, "Ni–O": {"least_angstrom": 2.03, "mean_angstrom": 2.44, "film_atoms": 10, "film_atoms_near_the_least": 4, "near_means_within_angstrom": 0.35}}, "in_the_top_angstrom_of_a_cell_of_the_bare_face": "2 O, 1 Co and 1 Pt", "area_angstrom2": 57.7, "film_principal_strains": [0.0028, -0.0428], "angle_as_laid_between_film_shortest_in_plane_bond_and_face_shortest_repeat_degrees": 14.6, "k_mesh": [4, 3, 1], "crystals": ["PtCoO₂ is indexed in R-3m, with a = 2.811 Å, c = 17.763 Å, as DFT relaxed it. It started from the Materials Project's entry mp-19210, which PET-MAD relaxed first."], "structure_relaxed_by_PET_MAD": {"cell_angstrom": [[3.246, 5.921, 0.0], [-6.493, 5.921, 0.0], [0.0, 0.0, 25.205]], "elements": ["Co", "Co", "Pt", "Pt", "O", "O", "O", "O", "Co", "Co", "Pt", "Pt", "O", "O", "O", "O", "Co", "Co", "Pt", "Pt", "O", "O", "O", "O", "Co", "Co", "Pt", "Pt", "O", "O", "O", "O", "Co", "Co", "Pt", "Pt", "O", "O", "O", "O", "Co", "Co", "Pt", "Pt", "O", "O", "O", "O", "Ni", "Ni", "Ni", "Ni", "Ni", "Ni", "Ni", "Ni", "Ni", "Ni", "Ni", "Ni", "Ni", "Ni", "Ni", "Ni", "Ni", "Ni", "Ni", "Ni", "Ni", "Ni", "Ni", "Ni", "Ni", "Ni", "Ni", "Ni", "Ni", "Ni", "Ni", "Ni", "Ni", "Ni", "Ni", "Ni", "Ni", "Ni", "Ni", "Ni"], "positions_angstrom": [[-0.81, 2.964, 5.564], [-2.433, 8.886, 5.564], [-4.056, 5.925, 5.669], [0.814, 5.925, 5.669], [0.752, 3.955, 5.501], [-4.117, 3.955, 5.501], [-3.996, 7.896, 5.5], [0.874, 7.896, 5.5], [1.624, 2.963, 6.836], [-3.245, 2.963, 6.836], [-6.491, 5.923, 6.892], [-1.622, 5.923, 6.892], [-3.26, 9.856, 6.9], [-1.637, 3.935, 6.9], [0.016, 1.99, 6.898], [-1.607, 7.911, 6.898], [-0.812, 2.96, 8.314], [-2.435, 8.882, 8.314], [-4.058, 5.921, 8.314], [0.812, 5.921, 8.314], [0.812, 3.927, 8.314], [-4.058, 3.927, 8.314], [-4.058, 7.915, 8.314], [0.812, 7.915, 8.314], [1.622, 2.96, 9.725], [-0.001, 8.881, 9.707], [-0.003, -0.001, 9.714], [-1.626, 5.92, 9.716], [-3.245, 9.836, 9.726], [-1.616, 3.915, 9.729], [-0.002, 2.005, 9.725], [-1.63, 7.926, 9.726], [-0.803, 2.954, 11.173], [-2.446, 8.885, 11.172], [-4.053, 5.918, 11.108], [0.8, 5.921, 11.108], [0.803, 3.929, 11.143], [-4.077, 3.932, 11.106], [-4.053, 7.91, 11.142], [0.828, 7.908, 11.104], [1.624, 2.958, 12.59], [-3.246, 2.956, 12.479], [-0.006, -0.002, 12.426], [-1.628, 5.918, 12.417], [-3.308, 9.868, 12.539], [-1.647, 3.911, 12.567], [0.06, 1.97, 12.538], [-1.602, 7.927, 12.563], [1.703, 6.746, 14.382], [0.198, 3.937, 14.45], [-2.055, 3.261, 14.413], [-0.492, 6.2, 14.525], [-2.794, 5.637, 14.516], [-4.989, 5.086, 14.389], [-1.224, 8.572, 14.408], [-3.482, 7.906, 14.452], [0.712, 1.549, 14.378], [2.492, 4.373, 14.38], [-0.02, -0.002, 16.165], [1.602, 2.958, 16.185], [-0.67, 2.362, 16.195], [0.985, 5.323, 16.206], [-1.317, 4.722, 16.231], [-3.606, 4.119, 16.174], [0.32, 7.718, 16.175], [-1.972, 7.116, 16.23], [-4.272, 6.515, 16.203], [-2.617, 9.474, 16.194], [1.765, 6.806, 17.971], [0.142, 3.845, 17.971], [-2.131, 3.253, 17.971], [-0.508, 6.214, 17.971], [-2.78, 5.622, 17.971], [-5.052, 5.03, 17.971], [-1.157, 8.582, 17.971], [-3.429, 7.99, 17.971], [0.791, 1.477, 17.971], [2.414, 4.437, 17.971], [-0.021, -0.003, 19.705], [1.602, 2.957, 19.705], [-0.67, 2.365, 19.705], [0.953, 5.326, 19.705], [-1.319, 4.733, 19.705], [-3.592, 4.141, 19.705], [0.304, 7.694, 19.705], [-1.968, 7.102, 19.705], [-4.241, 6.51, 19.705], [-2.618, 9.47, 19.705]]}, "structure_relaxed_by_DFT": {"cell_angstrom": [[3.246, 5.921, 0.0], [-6.493, 5.921, 0.0], [0.0, 0.0, 25.205]], "elements": ["Co", "Co", "Pt", "Pt", "O", "O", "O", "O", "Co", "Co", "Pt", "Pt", "O", "O", "O", "O", "Co", "Co", "Pt", "Pt", "O", "O", "O", "O", "Co", "Co", "Pt", "Pt", "O", "O", "O", "O", "Co", "Co", "Pt", "Pt", "O", "O", "O", "O", "Co", "Co", "Pt", "Pt", "O", "O", "O", "O", "Ni", "Ni", "Ni", "Ni", "Ni", "Ni", "Ni", "Ni", "Ni", "Ni", "Ni", "Ni", "Ni", "Ni", "Ni", "Ni", "Ni", "Ni", "Ni", "Ni", "Ni", "Ni", "Ni", "Ni", "Ni", "Ni", "Ni", "Ni", "Ni", "Ni", "Ni", "Ni", "Ni", "Ni", "Ni", "Ni", "Ni", "Ni", "Ni", "Ni"], "positions_angstrom": [[-0.81, 2.964, 5.564], [-2.433, 8.886, 5.564], [-4.056, 5.925, 5.669], [0.814, 5.925, 5.669], [0.752, 3.955, 5.501], [-4.117, 3.955, 5.501], [-3.996, 7.896, 5.5], [0.874, 7.896, 5.5], [1.624, 2.963, 6.836], [-3.245, 2.963, 6.836], [-6.491, 5.923, 6.892], [-1.622, 5.923, 6.892], [-3.26, 9.856, 6.9], [-1.637, 3.935, 6.9], [0.016, 1.99, 6.898], [-1.607, 7.911, 6.898], [-0.812, 2.96, 8.314], [-2.435, 8.882, 8.314], [-4.058, 5.921, 8.314], [0.812, 5.921, 8.314], [0.812, 3.927, 8.314], [-4.058, 3.927, 8.314], [-4.058, 7.915, 8.314], [0.812, 7.915, 8.314], [1.623, 2.96, 9.721], [0.0, 8.882, 9.722], [-0.0, -0.0, 9.701], [-1.623, 5.921, 9.708], [-3.246, 9.845, 9.716], [-1.619, 3.922, 9.731], [-0.0, 1.997, 9.716], [-1.627, 7.92, 9.73], [-0.792, 2.955, 11.162], [-2.454, 8.887, 11.161], [-4.056, 5.931, 11.048], [0.81, 5.91, 11.047], [0.801, 3.938, 11.096], [-4.093, 3.956, 11.094], [-4.046, 7.904, 11.096], [0.847, 7.886, 11.094], [1.623, 2.958, 12.648], [-3.243, 2.962, 12.538], [-0.002, -0.002, 12.429], [-1.622, 5.921, 12.429], [-3.319, 9.869, 12.518], [-1.538, 3.917, 12.596], [0.072, 1.969, 12.516], [-1.697, 7.925, 12.586], [1.709, 6.768, 14.439], [0.17, 3.965, 14.428], [-2.084, 3.278, 14.455], [-0.496, 6.229, 14.571], [-2.771, 5.618, 14.564], [-4.976, 5.076, 14.44], [-1.187, 8.564, 14.442], [-3.442, 7.884, 14.442], [0.737, 1.526, 14.392], [2.486, 4.4, 14.393], [-0.01, 0.001, 16.198], [1.611, 2.962, 16.174], [-0.664, 2.369, 16.207], [0.986, 5.3, 16.215], [-1.311, 4.735, 16.258], [-3.6, 4.133, 16.218], [0.333, 7.711, 16.22], [-1.957, 7.11, 16.258], [-4.253, 6.542, 16.216], [-2.604, 9.475, 16.206], [1.775, 6.81, 18.007], [0.152, 3.85, 18.007], [-2.12, 3.258, 18.007], [-0.497, 6.218, 18.007], [-2.77, 5.626, 18.007], [-5.042, 5.034, 18.007], [-1.147, 8.587, 18.007], [-3.419, 7.995, 18.007], [0.801, 1.482, 18.007], [2.424, 4.442, 18.007], [-0.01, 0.001, 19.74], [1.613, 2.962, 19.74], [-0.66, 2.37, 19.74], [0.964, 5.33, 19.74], [-1.309, 4.738, 19.74], [-3.581, 4.146, 19.74], [0.314, 7.699, 19.74], [-1.958, 7.106, 19.74], [-4.231, 6.514, 19.74], [-2.607, 9.475, 19.74]]}, "notes_on_the_results": {"known_limit": "There is no Hubbard U, and no spin unless the metal is a magnet, so the oxide's metal ions at the cut face may be poorly described. ", "warnings": ["Some of the ceramic's atoms have moments in the joined cell, so its bare slab was relaxed with spin too, from those moments. That lowered it by 0.47 J/m², with moments that ended at up to 2.05 μB. The work to part allows for this, though only roughly, since the two cells' moments needn't be arranged alike. The ceramic's surface energy doesn't."]}, "run_times": ["search of a film's placings with PET-MAD (88 atoms): 84 s on 16 vCPUs (AMD EPYC).", "r²SCAN+rVV10 relaxation of a slab, 6 runs (40 to 88 atoms): 71 to 1,458 s each on 16 vCPUs (AMD EPYC, Intel Xeon)."]}